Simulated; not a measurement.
{"material": "amorphous Si₅₉B₄₁ oxynitride with 21% N", "family": "silicate glasses and oxynitrides", "design": {"base": "Si", "second": "B", "second_percent": 41, "third": null, "third_percent": 0, "fourth": null, "fourth_percent": 0, "nitrogen": 21}, "nominal_atomic_percent": {"B": 15.62, "N": 13.0, "O": 48.9, "Si": 22.48}, "method": "One cell of this glass, which learned potentials quenched from the melt and DFT then relaxed. One cell's values scatter about the glass's. Springs kept the hot anions from pairing. So fast a quench leaves more disorder than a real glass has, and the composition may really crystallise or unmix. VASP then calculated the cells in r²SCAN+rVV10 at one k-point, without spin. A cell counts as relaxed if no force is over 0.15 eV/Å. A learned potential proposes how the ions follow a strain or a field, and directions in which it slides are pinned. That can leave one cell's modulus a fifth too high. The moduli are Voigt's averages, an upper bound. Neighbours are counted within 1.32 times the cation's usual distance to its three nearest anions, and their means are over the cations. The mean bond length averages each kind of bond's median. The formation energy is from the elements' crystals and molecules, whose runs had their own cutoff and k-meshes, with no correction. The electrons' responses are plain r²SCAN's. The spectrum is of independent electrons on a finer mesh, with the empty bands raised by HSE06's shift. Tauc's line is fitted where α is 30,000 to 100,000 per cm, and no gap is given where it ends well below the cells' lowest transitions. The index is at 633 nm, from ε∞ in a finite field, with that spectrum's dispersion.", "check_against_measurements": {"summary": "Against measurements on dense films and bulk glasses of oxides and oxynitrides, this method's mean error, and its root-mean-square error in a change, were: density 1% low and 5% (45 cases); Young's modulus 18% low and 21% (29 cases); index 1% high and 3% (34 cases); dielectric constant κ 3% low and 37% (76 cases); Tauc gap 13% low and 23% (31 cases, and 1 with no value). Over amorphous materials of all sorts, they were 1% high and 2% for 50 bond lengths, and 1% high and 13% for 53 coordination numbers. No formation energy or thermal conductivity was compared.", "properties": {"density": {"bar": "met", "least_change_taken_as_resolved": "12%"}, "Young's modulus": {"bar": "missed, with an error in a change of 21% (23% among films), against a bar of 11% and 64% for predicting no change", "least_change_taken_as_resolved": "26%"}, "refractive index": {"bar": "missed, with an error in a change of 4.1% among films, against a bar of 3.5% and 19% for predicting no change", "least_change_taken_as_resolved": "7%"}, "dielectric constant κ": {"bar": "missed, with an error in a change of 37% (45% among films), against a bar of 15% and 90% for predicting no change", "least_change_taken_as_resolved": "57%"}, "Tauc gap": {"bar": "missed, with an error in a change of 23%, against a bar of 9% and 39% for predicting no change", "least_change_taken_as_resolved": "26%"}, "mean bond length": {"bar": "missed, with an error in a change of 2.7% among films, against a bar of 2% and 22% for predicting no change", "least_change_taken_as_resolved": "4%"}, "mean coordination number": {"bar": "missed, with an error in a change of 13% (15% among films), against a bar of 10% and 69% for predicting no change", "least_change_taken_as_resolved": "17%"}}}, "caution": "Some of these results are doubtful; see the notes after them.", "atoms_in_the_cell": {"B": 15, "N": 13, "O": 47, "Si": 22}, "density_g_per_cm3": 2.139, "youngs_modulus_gpa": 60.665, "mean_coordination": 3.486, "mean_bond_length_angstrom": 1.565, "formation_energy_ev_per_atom": -2.293, "bulk_modulus_gpa": 47.422, "shear_modulus_gpa": 23.572, "failures": [], "structure_from_the_learned_potential": {"cubic_cell_side_angstrom": 10.989, "positions_angstrom": {"B": [[1.648, 3.105, 10.83], [10.928, 3.917, 7.221], [10.676, 7.754, 10.023], [4.514, 4.476, 8.586], [9.904, 3.981, 9.301], [8.334, 6.182, 2.079], [8.569, 7.345, 8.741], [6.066, 2.762, 7.524], [0.082, 6.766, 1.247], [9.95, 8.394, 4.814], [5.822, 6.587, 4.885], [10.951, 1.703, 1.056], [8.529, 4.257, 0.328], [8.405, 2.771, 3.632], [5.569, 1.81, 4.313]], "N": [[7.937, 0.503, 9.515], [5.184, 2.863, 4.899], [7.049, 0.545, 1.248], [7.954, 2.917, 0.135], [5.693, 6.663, 3.42], [6.685, 7.791, 5.234], [9.018, 9.228, 5.558], [4.886, 3.627, 7.464], [5.136, 2.442, 0.98], [8.203, 5.115, 1.387], [1.696, 10.752, 8.724], [3.738, 5.639, 8.404], [3.815, 7.81, 1.835]], "O": [[1.443, 6.817, 1.169], [4.263, 10.71, 1.58], [7.767, 6.901, 9.761], [10.495, 9.204, 3.821], [0.642, 4.961, 4.472], [1.951, 9.331, 1.99], [3.037, 1.141, 10.82], [1.312, 2.554, 4.331], [7.06, 9.202, 10.727], [7.313, 3.365, 7.328], [6.602, 9.313, 2.821], [8.019, 7.495, 7.509], [0.3, 1.134, 2.252], [8.023, 2.712, 4.923], [2.722, 3.798, 0.252], [4.552, 5.094, 1.424], [9.866, 7.687, 8.927], [10.021, 1.121, 0.24], [10.681, 4.602, 8.381], [7.056, 9.921, 7.279], [7.354, 2.751, 2.749], [6.095, 7.05, 0.777], [10.547, 6.334, 2.45], [5.4, 5.604, 5.688], [9.732, 2.822, 3.292], [4.963, 4.074, 9.866], [5.375, 0.226, 10.255], [1.196, 3.799, 6.757], [8.541, 1.088, 6.901], [1.526, 2.563, 9.516], [2.925, 8.299, 8.272], [10.28, 7.188, 0.235], [8.427, 0.061, 3.515], [6.046, 1.393, 7.702], [1.691, 7.24, 3.752], [10.282, 7.097, 4.979], [5.894, 0.661, 3.772], [9.486, 4.657, 10.391], [3.124, 4.417, 5.251], [9.907, 3.397, 6.478], [5.299, 7.823, 9.324], [3.185, 9.335, 10.596], [0.617, 2.871, 0.703], [0.852, 8.422, 9.91], [8.223, 7.277, 2.815], [9.623, 2.646, 9.085], [10.532, 0.719, 4.772]], "Si": [[2.11, 1.07, 9.511], [3.396, 9.385, 1.201], [4.992, 6.582, 1.875], [0.01, 1.849, 3.69], [7.383, 0.432, 7.841], [2.179, 7.73, 2.299], [9.587, 10.443, 4.454], [4.63, 4.137, 5.814], [8.884, 1.763, 10.222], [4.51, 0.906, 0.467], [4.345, 3.892, 0.359], [6.887, 10.786, 10.679], [7.652, 8.622, 6.418], [2.116, 9.259, 9.344], [6.872, 7.897, 3.529], [6.985, 10.869, 2.82], [1.617, 3.901, 5.198], [0.305, 6.396, 3.914], [6.86, 2.292, 1.28], [8.492, 2.658, 6.457], [6.53, 7.712, 10.383], [3.984, 7.169, 8.672]]}}, "structure_relaxed_by_dft": {"cubic_cell_side_angstrom": 11.0, "positions_angstrom": {"B": [[1.629, 3.126, 10.864], [10.948, 3.907, 7.231], [10.684, 7.819, 10.07], [4.501, 4.443, 8.584], [9.909, 3.997, 9.312], [8.365, 6.194, 2.069], [8.598, 7.381, 8.748], [6.076, 2.754, 7.505], [0.076, 6.751, 1.247], [9.972, 8.41, 4.8], [5.844, 6.588, 4.877], [10.933, 1.714, 1.057], [8.517, 4.28, 0.327], [8.419, 2.771, 3.635], [5.594, 1.814, 4.32]], "N": [[7.927, 0.511, 9.52], [5.224, 2.89, 4.88], [7.045, 0.553, 1.243], [7.935, 2.932, 0.127], [5.719, 6.671, 3.411], [6.725, 7.793, 5.228], [9.038, 9.247, 5.546], [4.893, 3.617, 7.455], [5.12, 2.443, 1.006], [8.176, 5.126, 1.382], [1.744, 10.769, 8.723], [3.726, 5.603, 8.417], [3.82, 7.809, 1.836]], "O": [[1.438, 6.8, 1.159], [4.275, 10.715, 1.6], [7.781, 6.94, 9.758], [10.519, 9.228, 3.804], [0.635, 4.959, 4.52], [1.95, 9.324, 1.988], [3.012, 1.144, 10.873], [1.326, 2.561, 4.31], [7.024, 9.226, 10.714], [7.323, 3.358, 7.315], [6.61, 9.327, 2.82], [8.073, 7.501, 7.498], [0.289, 1.137, 2.248], [8.046, 2.671, 4.927], [2.704, 3.806, 0.293], [4.565, 5.107, 1.405], [9.887, 7.759, 8.96], [10.003, 1.134, 0.239], [10.703, 4.602, 8.388], [7.08, 9.92, 7.283], [7.369, 2.749, 2.748], [6.115, 7.071, 0.781], [10.556, 6.288, 2.449], [5.405, 5.611, 5.68], [9.749, 2.837, 3.295], [4.925, 4.015, 9.868], [5.358, 0.256, 10.267], [1.208, 3.754, 6.766], [8.569, 1.08, 6.917], [1.533, 2.572, 9.552], [2.889, 8.259, 8.347], [10.279, 7.221, 0.257], [8.449, 0.063, 3.494], [6.063, 1.381, 7.684], [1.689, 7.213, 3.733], [10.291, 7.108, 4.964], [5.924, 0.659, 3.79], [9.481, 4.679, 10.395], [3.135, 4.409, 5.25], [9.921, 3.402, 6.484], [5.288, 7.786, 9.341], [3.21, 9.363, 10.623], [0.582, 2.891, 0.707], [0.844, 8.502, 9.992], [8.245, 7.298, 2.798], [9.611, 2.661, 9.092], [10.544, 0.731, 4.773]], "Si": [[2.112, 1.077, 9.54], [3.408, 9.39, 1.221], [5.01, 6.588, 1.869], [0.013, 1.855, 3.685], [7.401, 0.423, 7.846], [2.181, 7.719, 2.286], [9.605, 10.461, 4.444], [4.648, 4.141, 5.811], [8.867, 1.777, 10.228], [4.496, 0.91, 0.488], [4.33, 3.885, 0.367], [6.872, 10.813, 10.683], [7.685, 8.629, 6.414], [2.125, 9.284, 9.387], [6.892, 7.908, 3.521], [6.998, 10.884, 2.811], [1.628, 3.89, 5.206], [0.301, 6.378, 3.919], [6.853, 2.307, 1.281], [8.515, 2.648, 6.461], [6.532, 7.722, 10.388], [3.964, 7.131, 8.704]]}}, "notes_on_the_results": {"known_limit": "Over the 6 cells of amorphous Si₅₉B₄₁ oxynitride with 21% N, 11 of the 93 B atoms have only two neighbours. The learned potential's fast quench often leaves such atoms, so boron's coordination here, and the properties that depend on it, needn't be a real glass's."}, "run_times": ["melt and quench on the learned potential PET-MAD-S 1.6 (with VASP's single points, to correct its pressure), 6 runs (97 to 102 atoms): 5,402 to 10,629 s each on 4 vCPUs (AMD EPYC, Intel Xeon).", "r²SCAN+rVV10 relaxation in VASP, 6 runs (97 to 102 atoms): 286 to 490 s each on 16 vCPUs (AMD EPYC, Intel Xeon).", "r²SCAN response to a field in VASP, 4 runs (97 to 102 atoms): 964 to 1,511 s each on 16 vCPUs (AMD EPYC, Intel Xeon).", "r²SCAN+rVV10 force constants in VASP, 4 runs (97 to 102 atoms): 410 to 1,355 s each on 16 vCPUs (AMD EPYC).", "r²SCAN+rVV10 elastic constants in VASP, 6 runs (97 to 102 atoms): 599 to 1,334 s each on 16 vCPUs (AMD EPYC, Intel Xeon).", "HSE06 levels in VASP, 4 runs (97 to 102 atoms): 74 to 149 s each on 16 vCPUs (AMD EPYC, Intel Xeon).", "r²SCAN optical spectrum in VASP, 4 runs (97 to 102 atoms): 458 to 1,036 s each on 16 vCPUs (AMD EPYC, Intel Xeon).", "r²SCAN response to a field in VASP (again, by damped steps, as the Born charges had missed their sum rule), 2 runs (97 to 102 atoms): 1,920 to 2,300 s each on 16 vCPUs (AMD EPYC)."]}